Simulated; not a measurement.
{"formula": "Li2PbMoCl8", "space_group": "P-1", "property": "relaxed structure and formation energy", "method": {"name": "r²SCAN+U+rVV10 (U = 2.7 eV on Mo)", "program": "dft", "known_error": "On oxides and halides with a U in our tests, it missed measured formation enthalpies by 0.03 eV per atom and volumes by 2% on average. Its competing phases and elements may have used any of our builds. Put on one zero, their energies agreed within 0.13 meV per atom in nine of ten, but about one magnetic run in fifty ended in another state."}, "notes": ["A learned potential took the relaxation's first steps, and DFT finished it. No distortion of lower symmetry was looked for, except any that an order of spins or orbitals brings, so the crystal may be unstable against one.", "The values with spin–orbit coupling rest on a further run, with no atom moved and the spins started along c. All the others leave it out. In our tests on four compounds of Pb, formation energies lay 0.12 eV per atom below measured enthalpies on average without the coupling, and 0.03 below with it.", "The hull is built from a list of measured and predicted phases of these elements, in the same method. Most of those were relaxed by a learned potential and then loosely by DFT, which in a few left the potential's cell as it was.", "The energies of the metals with a U, and of O₂, F₂ and Cl₂, each have a shift that is fitted to measured formation enthalpies.", "A label such as Cl1 counts that element's sites, in the structure's order.", "The formation energy is relative to bcc Li, fcc Pb, Mo's fitted energy and Cl₂'s fitted energy.", "Our list of phases has no other structure of this formula, so none was compared.", "Its gap is called direct or indirect in the zone of the magnetic cell, which is twice as large as the crystal's primitive cell and folds its bands.", "r²SCAN+U+rVV10 can choose the wrong magnetic order, or give one to a crystal that really has none."], "caution": "Some of these results are doubtful; see the notes after them.", "structure": {"cell": {"a": 6.168, "b": 6.381, "c": 8.129, "alpha": 69.62, "beta": 90, "gamma": 80}, "sites": [["Li", "2i", 0.4614, 0.3384, 0.1864], ["Pb", "1a", 0, 0, 0], ["Mo", "1b", 0, 0, 0.5], ["Cl", "2i", 0.0822, 0.271, 0.2162], ["Cl", "2i", 0.1327, 0.2226, 0.6456], ["Cl", "2i", 0.3564, 0.7783, 0.5271], ["Cl", "2i", 0.4297, 0.7313, 0.068]], "relaxed_in": "r²SCAN+U+rVV10 (U = 2.7 eV on Mo)", "before_relaxation": {"source": "a calculated one from the Alexandria database", "space_group": "P-1", "cell": {"a": 6.392, "b": 6.809, "c": 8.258, "alpha": 69.78, "beta": 88.83, "gamma": 79.79}, "sites": [["Li", "2i", 0.4609, 0.3477, 0.1846], ["Pb", "1a", 0, 0, 0], ["Mo", "1b", 0, 0, 0.5], ["Cl", "2i", 0.1059, 0.2357, 0.2229], ["Cl", "2i", 0.1223, 0.2098, 0.6447], ["Cl", "2i", 0.3416, 0.7816, 0.5414], ["Cl", "2i", 0.405, 0.724, 0.0613]]}}, "values": {"formation_energy_eV_per_atom": -1.439, "energy_above_hull_meV_per_atom": 51, "band_gap_eV": 1.0, "gap_is_direct": false, "least_direct_gap_eV": 1.05, "density_g_per_cm3": 3.38, "volume_Å3_per_atom": 24.56, "magnetic_order": "antiferromagnetic", "kind_of_order_is_decided_in_this_method": true, "net_moment_μB_per_formula_unit": 0.0, "formation_energy_with_spin_orbit_eV_per_atom": -1.413, "band_gap_with_spin_orbit_eV": 0.99, "dimensions_of_bonding": 3, "is_polar": false, "nearest_neighbours_Å": {"Li–Cl": 2.32, "Mo–Cl": 2.36, "Pb–Cl": 2.83}, "neighbours": {"Li": "4 Cl at 2.32 to 2.45 Å [LiCl₄, with angles of 96 to 132°]", "Pb": "6 Cl (2 at 2.83, 2 at 2.92 and 2 at 2.96 Å) [PbCl₆ octahedron, angles 72 to 108°]", "Mo": "6 Cl (2 at 2.36, 2 at 2.38 and 2 at 2.47 Å) [MoCl₆ octahedron]", "Cl1": "1 Li at 2.45 Å, 1 Mo at 2.47 Å and 1 Pb at 2.96 Å", "Cl2": "1 Mo at 2.38 Å and 1 Pb at 2.92 Å (Mo–Cl–Pb 100°)", "Cl3": "1 Mo at 2.36 Å and 1 Li at 2.40 Å", "Cl4": "2 Li at 2.32 and 2.34 Å (84° apart) and 1 Pb at 2.83 Å"}, "shortest_distances_of_other_pairs_Å": {"Li–Li": 3.11, "Li–Mo": 3.98}, "lowest_mixture_of_other_formulas": [{"formula": "Li2MoCl6", "space_group": "R-3", "share_of_atoms": 0.75, "formation_energy_eV_per_atom": -1.524, "structure_is_from": "our own calculations"}, {"formula": "PbCl2", "space_group": "Pnma", "share_of_atoms": 0.25, "formation_energy_eV_per_atom": -1.389, "structure_is_from": "the Materials Project"}], "energy_above_that_mixture_meV_per_atom": 51}, "notes_on_the_results": {"notes": ["Through its 4 Cl, Li shares an edge with 1 Li, and corners with 3 Pb and 2 Mo. Through its 6 Cl, Pb shares edges with 2 Mo, and corners with 6 Li. Through its 6 Cl, Mo shares edges with 2 Pb, and corners with 4 Li.", "Occupations of the d shells' natural orbitals, out of 1 for each spin, with U = 2.7 eV on Mo: Mo, majority 0.99, 0.98, 0.46, 0.39, 0.34 and minority 0.39, 0.35, 0.21, 0.15, 0.14.", "The electrons with a U may settle in several states, and this is the lowest that a search found in this cell.", "The gap in r²SCAN+U+rVV10 may be too narrow, but a U on Mo or W can also open a gap in a crystal that is really a metal."]}, "run_times": {"relaxation_and_ground_state": ["The learned potential PET-MAD, first guess at the structure, which DFT may not use (12 atoms): 15 s on 4 vCPUs (AMD EPYC).", "r²SCAN+U+rVV10 single point, 20 runs: from 6 s (12 atoms, 36 k-points, spin-polarised) to 45 s (24 atoms, 72 k-points, spin-polarised) on 16 vCPUs, summing to 4.9 min.", "r²SCAN+U+rVV10 search for the lowest filling of the orbitals (12 atoms, 12 k-points, spin-polarised, light settings): 3.7 min on 4 vCPUs (Intel Xeon).", "r²SCAN+U+rVV10 search for the lowest filling of the orbitals (24 atoms, 9 k-points, spin-polarised, light settings): 20 s on 16 vCPUs (Intel Xeon).", "r²SCAN+U+rVV10 relaxation (12 atoms, 72 k-points, spin-polarised, 7 steps): 22 s on 16 vCPUs (Intel Xeon).", "r²SCAN+U+rVV10 single point with band energies, 4 runs (24 atoms, spin-polarised): from 20 s (12 k-points, bands at 14 k-points) to 57 s (72 k-points, bands at 82 k-points) on 16 vCPUs (Intel Xeon), summing to 2.7 min.", "r²SCAN+U+rVV10+SOC single point with band energies (24 atoms, 12 k-points, bands at 14 k-points): 34 s on 16 vCPUs (Intel Xeon).", "Together these used 2.6 vCPU-hours."]}}